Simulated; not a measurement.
{"formula": "MgFe2RuC", "space_group": "P4/mmm", "property": "orbital make-up of the electronic states", "method": {"name": "r²SCAN, with Löwdin's projections of the states", "program": "our DFT code", "known_error": "In our tests on 61 crystals, our DFT code and VASP agreed within 0.05 eV on a centre and 1 point on a share nine times in ten, but another choice of orbitals often changes a share by 10 to 60% of itself, and typically moves a centre by 0.1 eV, or by 0.3 for an early metal's d and 0.7 for a metal's p."}, "notes": ["Our DFT code projects the states on free atoms' orbitals, made orthogonal by Löwdin's method, and our own script averages over energy, so counts and shares are approximate.", "A shell's centre is the mean energy of the middle 80% of its filled states, over all its element's atoms, and its marks are the means around their 10% and 90% points. Its count includes its share of the bonds, so a formally empty shell has one too.", "Energies are from the Fermi level, and states are counted down to −12 eV, or −17 for C 2p. A shell may have gaps between its marks, so its centre is a mean and needn't be a level. Weight in a distant band can pull a mark far out, and the centre too.", "Densities of states are of both spins, and are converged to about 5%, except beside narrow peaks and in dips. Those at the Fermi level are averaged over about 0.1 eV, so beside a steep edge they take in its tail.", "The rest of the states lies in shells that aren't named, such as most elements' outer s, or in no orbital, as between the atoms. Most metals' empty p shells aren't projected on, so their neighbours' counts and shares take in part of that weight.", "The remaining notes are on the crystal's structure and ground state.", "r²SCAN puts the magnetic metals Cr, Fe and Co too low in energy beside many of their compounds, so one that has been made can seem unstable, most of all where that element is among its competing phases.", "r²SCAN can give a metal moments that are too large, or that the real one lacks, and can choose the wrong order."], "caution": "The crystal's structure or ground state is in some doubt; see the notes after the results.", "values": {"filled_shells": {"Fe 3d": {"electrons_per_atom": 6.6, "centre_eV": -2.82, "lower_mark_eV": -5.1, "upper_mark_eV": -0.7}, "Ru 4d": {"electrons_per_atom": 7.4, "centre_eV": -2.54, "lower_mark_eV": -5.5, "upper_mark_eV": -0.8}, "C 2p": {"electrons_per_atom": 3.5, "centre_eV": -5.35, "lower_mark_eV": -7.1, "upper_mark_eV": -2.2}}, "states_at_the_fermi_level_per_eV_per_atom": 0.32, "mean_states_per_eV_per_atom_in_ranges_from_the_fermi_level": {"−1.5 to 0 eV": 0.84, "−0.3 to 0 eV": 0.38, "0 to 0.3 eV": 0.44, "0 to 1.5 eV": 0.61}, "shares_at_the_fermi_level_percent": {"Fe 3d": 61, "Ru 4d": 23, "C 2p": 5, "the rest": 11}, "states_at_the_fermi_level_per_eV_per_atom_of_its_element": {"Fe 3d": 0.49, "Ru 4d": 0.37, "C 2p": 0.075}}, "structure": {"cell": {"a": 3.889, "c": 4.05}, "sites": [["Mg", "1a", 0, 0, 0], ["Fe", "2e", 0, 0.5, 0.5], ["Ru", "1c", 0.5, 0.5, 0], ["C", "1d", 0.5, 0.5, 0.5]], "relaxed_in": "r²SCAN", "starting_structure": "a calculated one from the Alexandria database"}, "ground_state": {"method": "r²SCAN", "program": "our DFT code", "energy_above_hull_meV_per_atom": 116, "magnetic_order": "antiferromagnetic"}, "notes_on_the_results": {"notes": ["Within 1.5 eV of the Fermi level the density of states, per eV and atom and averaged over about 0.1 eV, is highest (1.31) at −1.05 eV. It stays above half of that from −1.83 to −0.48 eV, which reaches beyond those 1.5 eV. Within 1.5 eV of the Fermi level it is lowest (0.30) at −0.05 eV.", "The remaining notes are on the crystal's structure and ground state.", "In its magnetic order, a distortion strains the crystal by up to 1.3%, which is averaged out in the structure that is given."]}, "run_times": {"this_property": ["Our DFT code, r²SCAN single point with density of states (10 atoms, 441 k-points, 2,304-point k-mesh for the density of states, spin-polarised): 80 s on 16 vCPUs (Intel Xeon)."]}}